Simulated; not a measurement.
{"formula": "Mn3Al2Si3O12", "space_group": "Ia-3d", "property": "relaxed structure and ground state", "method": {"name": "B3LYP", "program": "dft", "in_general": "The crystal is relaxed with density functional theory in a plane-wave PAW code, using B3LYP, a hybrid functional that was fitted to molecules, with a fifth of exact exchange, with spin. DFT starts from a learned potential's guess (PET-MAD or PET-OMat) where that lies near the starting structure, and from the starting structure too where the guess goes far. A few collinear magnetic orders are tried wherever a moment survives, and the relaxation keeps the starting symmetry unless such an order lowers it. All this is at 0 K, for perfectly ordered crystals, without zero-point energy, spin–orbit coupling, a Hubbard U or long-range dispersion forces. Here r²SCAN relaxes each crystal first and searches its magnetic orders. B3LYP then relaxes it again on a coarser k-mesh, and its energy is corrected to the usual mesh by the change that r²SCAN shows between the two. In HSE06, where we tested it, that leaves an error of about 2 meV per atom in an insulator, and up to 20 in a metal. Where both functionals give a crystal no moments and a gap of over 0.15 eV, and r²SCAN shows that the coarser mesh displaces its structure, that is corrected in the same way."}, "structure": {"cell": {"a": 11.699}, "sites": [["Mn", "24c", 0.125, 0, 0.25], ["Al", "16a", 0, 0, 0], ["Si", "24d", 0.375, 0, 0.25], ["O", "96h", 0.035, 0.046, 0.6525]], "relaxed_in": "B3LYP", "starting_structure": "a measured one from the Crystallography Open Database", "before_relaxation": {"space_group": "Ia-3d", "cell": {"a": 11.615}, "sites": [["Mn", "24c", 0.125, 0, 0.25], ["Al", "16a", 0, 0, 0], ["Si", "24d", 0.375, 0, 0.25], ["O", "96h", 0.0348, 0.0479, 0.6523]]}}, "values": {"volume_Å3_per_atom": 10.01, "density_g_per_cm3": 4.11, "formation_energy_eV_per_atom": -2.827, "band_gap_eV": 5.53, "least_direct_gap_eV": 5.57, "magnetic_order": "antiferromagnetic", "net_spin_moment_μB_per_formula_unit": 0.0, "largest_atomic_spin_moment_μB": 4.35}, "measured": ["Measured at 298 K: a = 11.615 Å (Rodehorst et al., American Mineralogist 87, 542, 2002; COD 9002692). The relaxed volume is 2.2% larger. In the measured cell, the relaxed fractional coordinates put every atom within 0.03 Å of its measured place."], "notes_on_the_results": {"notes": ["Relaxed Mn₃Al₂Si₃O₁₂: space group Ia-3d, 80 atoms in the primitive cell, 10.01 Å³ per atom, 4.11 g/cm³", "Neighbours: Mn has 8 O (4 at 2.26 and 4 at 2.44 Å). Al has 6 O at 1.91 Å [AlO₆ octahedron]. Si has 4 O at 1.64 Å [SiO₄ tetrahedron, angles 100 to 114°]. O has 1 Si at 1.64 Å, 1 Al at 1.91 Å (Si–O–Al 134°) and 2 Mn at 2.26 and 2.44 Å. The shortest Mn–Si distance is 2.92 Å, Mn–Al 3.27 Å, Al–Si 3.27 Å, Mn–Mn 3.58 Å and Si–Si 3.58 Å.", "Formation energy: −2.827 eV per atom, from antiferromagnetic δ-Mn (space group Im-3m, not its usual form), fcc Al (space group Fm-3m), Si (space group Fd-3m) and O₂ molecules.", "Magnetism: antiferromagnetic, with no net moment. Spins are opposed in 2/3 of the Mn–Mn pairs at 3.58 Å. The moments within atomic spheres, whose radii are about 0.4 of each atom's shortest bond and so grow with it, are Mn ±4.35; O ±0.04 and 0.00 μB. r²SCAN searched the magnetic orders from 20 collinear starts, and its best with opposed spins was then relaxed in B3LYP, as were parallel spins. In B3LYP it lies 5.1 meV per Mn below them. In r²SCAN itself, the best order with opposed spins lies 6.1 meV per Mn below parallel spins.", "r²SCAN had relaxed the crystal to 9.78 Å³ per atom.", "Band gap (B3LYP): 5.53 eV, indirect, from H to Γ. The least direct gap is 5.57 eV, at Γ. On this structure r²SCAN's gap is 3.66 eV, and its least direct gap is 3.69 eV."]}, "run_times": {"this_calculation": ["The learned potential PET-OMat, first guess at the structure, which DFT may not use (80 atoms): 19 s on 4 vCPUs (Intel Xeon).", "r²SCAN single point, 26 runs (80 atoms, spin-polarised): from 10 s (2×2×2 k-mesh, light settings) to 1.8 min (4×4×4 k-mesh) on 16 vCPUs, summing to 12 min.", "r²SCAN single point, 3 runs (80 atoms, 2×2×2 k-mesh, spin-polarised): from 25 s to 30 s (light settings) on 4 vCPUs (AMD EPYC), summing to 85 s.", "r²SCAN relaxation (80 atoms, 3×3×3 k-mesh, spin-polarised, 5 steps): 36 s on 16 vCPUs (AMD EPYC).", "B3LYP single point, 3 runs (80 atoms, 2×2×2 k-mesh, spin-polarised): 52 to 87 s each on 32 vCPUs (AMD EPYC), summing to 3.3 min.", "PBEsol+U single point, 2 runs (80 atoms, 2×2×2 k-mesh, spin-polarised): 30 to 37 s each on 4 vCPUs (AMD EPYC).", "B3LYP single point, 2 runs (80 atoms, 2×2×2 k-mesh, spin-polarised): 6.2 to 6.7 min each on 32 vCPUs (AMD EPYC).", "B3LYP relaxation, 2 runs (80 atoms, 2×2×2 k-mesh, spin-polarised): 2.7 min (6 steps) and 2.9 min (5 steps) on 32 vCPUs (AMD EPYC).", "r²SCAN single point with band energies, 2 runs (80 atoms, 4×4×4 k-mesh, spin-polarised): 86 s (bands at 14 k-points) and 3.1 min (bands at 17 k-points) on 16 vCPUs (AMD EPYC).", "Together these used 16 vCPU-hours."]}}